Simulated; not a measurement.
{"formula": "Mn4Se5S", "space_group": "C2/m", "property": "band gap", "method": {"name": "HSE06, without phonons or spin–orbit coupling", "program": "dft", "known_error": "In our tests HSE06 and r²SCAN disagreed on which magnets are half-metals, as on Co₂MnSi and Co₂FeSi, and we have no test of one spin's gap against measurement."}, "notes": ["HSE06 exaggerates a metal's splitting of the spins, and can make a half-metal of one that really has no such gap, or no moments.", "The calculation keeps the crystal's symmetry, so it could miss a gap that needs orbitals or charges to order, or atoms to pair.", "The remaining notes are on the crystal's structure and ground state.", "Without a U, r²SCAN can turn an insulating sulfide or selenide with moments into a metal, as r²SCAN did GaV₄S₈ in our tests, though most such metals had no gap in HSE06 either.", "r²SCAN can give a metal moments that are too large, or that the real one lacks, and can choose the wrong order.", "r²SCAN's large moments on Mn made several metals' volumes over 5% too large in our tests."], "structure": {"cell": {"a": 16.07, "b": 3.617, "c": 7.403, "beta": 103.23}, "sites": [["Mn", "4i", 0.167, 0, 0.593], ["Mn", "4i", 0.4969, 0, 0.247], ["Se", "2a", 0, 0, 0], ["Se", "4i", 0.3359, 0, 0.6447], ["Se", "4i", 0.3353, 0, 0.1782], ["S", "2c", 0, 0, 0.5]], "relaxed_in": "r²SCAN", "starting_structure": "a calculated one from the Alexandria database"}, "values": {"band_gap_eV": 0.0, "gap_of_one_spin_eV": 1.53}, "ground_state": {"method": "r²SCAN", "program": "dft", "energy_above_hull_meV_per_atom": 54, "band_gap_eV": 0.0, "magnetic_order": "ferromagnetic"}, "notes_on_the_results": {"notes": ["It is a half-metal in HSE06: the minority spin has a gap of 1.53 eV, with the Fermi level about 0.4 eV above the gap's lower edge.", "In r²SCAN it is a half-metal too."]}, "run_times": {"this_property": ["HSE06 single point with band energies, 2 runs (10 atoms, 80 k-points, bands at 12 k-points, spin-polarised): 93 to 98 s each on 16 vCPUs (AMD EPYC).", "PBEsol+U single point, 2 runs (10 atoms, 15 k-points, spin-polarised): 6 to 7 s each on 4 vCPUs (AMD EPYC).", "PBEsol+U search for the lowest filling of the orbitals (10 atoms, 15 k-points, spin-polarised, light settings): 9 s on 4 vCPUs (AMD EPYC).", "Together these used 52 vCPU-minutes."]}}